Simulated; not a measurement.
{"material": "amorphous Ti₀.₈Ho₀.₂O₁.₁₆N₀.₅ on 4H-SiC", "family": "amorphous insulators on GaN and silicon carbide", "design": {"channel": "4H-SiC", "host": "Ti", "guest": "Ho", "share": 0.2, "nitrogen": 0.3}, "what": "band alignment of amorphous Ti₀.₈Ho₀.₂O₁.₁₆N₀.₅ on 4H-SiC(0001)", "method": "The line-up is the mean of 10 stacks in r²SCAN, and the insulator's edges are the median of 6 vibrating cells in dielectric-dependent PBE0. All were quenched with the learned potential PET-MAD. The channel's edges are HSE06's, with spin–orbit coupling. The code is our DFT code, but for the channel's lattice and spin–orbit shift and the permittivity, which are VASP's. The interfaces are abrupt, with no interlayer. A stack has a gap if r²SCAN gives it over 0.3 eV at its one k-point. The others are averaged in, and the barriers are unsound if they are the majority. The optical permittivity is from r²SCAN in VASP.", "check_against_measurements": {"summary": "Barriers for holes were compared with 18 photoemission values from three groups, mostly of simple oxides on GaN. A change of insulator within one group's values was 0.63 eV off, against 1.03 eV for predicting no change, but among the metal oxides alone it was hardly better than predicting no change. Barriers for electrons failed the same check (1.6 eV off, no better than no change), and oxynitrides, the interface's own dipole and the other properties are unchecked.", "properties": {"barrier for holes": {"bar": "missed, with an error in a change of 0.63 eV, where 0.5 was allowed and predicting no change gives 1.03", "least_change_taken_as_resolved": "0.65 eV"}}, "failed": {"barrier for electrons": "an error in a change of 1.63 eV, against a bar of 0.50 and 1.60 for predicting no change"}}, "known_limit": "Against 12 measured cases on GaN and SiC, ten of this method's conduction edges were within about 0.8 eV, as often high as low. MgO's was about 3 eV too low, and that of an oxide of Al and Ti 1.5 eV too high. So a change in the barrier for electrons between insulators was no better than predicting none. Where our DFT code holds a lanthanide's 4f shell in the core, it uses pslibrary's PAW files with an added f projector. That projector was set by agreement with VASP, so a repeat in VASP isn't wholly independent.", "caveats": ["The learned potential treated Ho as Y. DFT has Ho with its 4f shell in the core, so the edges leave out any 4f levels.", "By our own rule, a cell is partly crystallised if its cations' strongest Bragg peak is over half a perfect crystal's. Glassy ones have 0.15 to 0.4 of it, and some lie between.", "The hybrid's gaps of these glasses can miss those of real films by about 2 eV either way. Silica's is 9.9 eV against a measured 8.9 (Afanas'ev and Stesmans, 2000), and MgO's barriers on GaN are 2.3 eV for holes and 0.1 for electrons, against a measured 1.2 and 2.8 (Supardan and colleagues, 2019)."], "percent_of_stacks_with_a_gap": 100.0, "channel_gap_ev": 3.137, "values": {"electron_barrier_ev": -0.854, "hole_barrier_ev": 1.082, "insulator_gap_ev": 3.366}, "standard_errors_of_sampling": {"electron_barrier_ev": 0.091, "hole_barrier_ev": 0.063, "insulator_gap_ev": 0.09}, "partly_crystallised_but_counted_with_the_rest": {"stacks": "0 of 10", "cells_of_the_glass": "0 of 6"}, "definitions": "The barrier for holes is the channel's valence edge less the insulator's, and that for electrons is the insulator's conduction edge less the channel's. By our own rule, the glass's valence edge passes over one filled level for every 20 anions, which in oxides usually puts it 0.2 to 0.7 eV under the highest, and with nitrogen can put it further. Its conduction edge passes over up to as many empty levels that are spread over fewer than ten atoms.", "run_times": ["r²SCAN and HSE06 on the channel's crystal in our DFT code (8 atoms): 8 s on 16 vCPUs (Intel Xeon).", "melt, quench and vibrations of the glass with PET-MAD, 6 runs (106 atoms): 894 to 1,368 s each on 4 vCPUs (AMD EPYC, Intel Xeon).", "r²SCAN relaxation of the glass in our DFT code, 6 runs (106 atoms): 441 to 1,061 s each on 16 vCPUs (AMD EPYC, Intel Xeon).", "levels of the glass in our DFT code, once with HSE06 and twice with dielectric-dependent PBE0, 6 runs (106 atoms): 370 to 602 s each on 16 vCPUs (AMD EPYC, Intel Xeon).", "melt and quench of the insulator on the channel with PET-MAD, 10 runs (279 atoms): 581 to 1,340 s each on 16 vCPUs (AMD EPYC, Intel Xeon).", "r²SCAN relaxation of the stack in our DFT code, 10 runs (375 atoms): 239 to 517 s each on 16 vCPUs (AMD EPYC, Intel Xeon)."]}